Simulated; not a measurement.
{"formula": "MgCu3Zn9", "space_group": "C2/m", "property": "electric field gradients and quadrupole couplings", "method": {"name": "r²SCAN", "program": "dft", "known_error": "In our tests on 74 crystals, 83 quadrupole couplings of various elements lay typically 10% from the measured ones, and within 25% four times in five, though small ones can be far off."}, "notes": ["The gradients are for atoms at rest. Vzz is the tensor's principal value of largest size. A coupling is the size of eQVzz/h, for the isotope's tabulated quadrupole moment Q (Stone, IAEA, INDC(NDS)-0833, 2021). A site's number counts its element's sites in the structure's order."], "caution": "Some of these results are doubtful; see the notes after them.", "structure": {"cell": {"a": 4.994, "b": 12.09, "c": 6.535, "beta": 111.8}, "sites": [["Mg", "2a", 0, 0, 0], ["Cu", "2c", 0, 0, 0.5], ["Cu", "4e", 0.25, 0.25, 0], ["Zn", "2d", 0, 0.5, 0.5], ["Zn", "8j", 0.1114, 0.3899, 0.2166], ["Zn", "8j", 0.1616, 0.1755, 0.3434]], "relaxed_in": "r²SCAN", "starting_structure": "a calculated one from the Alexandria database"}, "values": {"sites": {"Mg": {"Vzz_1e21_V_per_m2": 0.21, "asymmetry": 0.31, "isotope": "25Mg", "quadrupole_coupling_size_MHz": 1.02, "highest_NQR_line_MHz": 0.3}, "Cu1": {"Vzz_1e21_V_per_m2": 1.84, "asymmetry": 0.19, "Vzz_axis": "at 62° to its shortest bond (to Zn)", "isotope": "63Cu", "quadrupole_coupling_size_MHz": 9.81, "highest_NQR_line_MHz": 4.93}, "Cu2": {"Vzz_1e21_V_per_m2": -2.91, "asymmetry": 0.72, "Vzz_axis": "at 50° to its shortest bond (to Zn)", "isotope": "63Cu", "quadrupole_coupling_size_MHz": 15.5, "highest_NQR_line_MHz": 8.39}, "Zn1": {"Vzz_1e21_V_per_m2": -3.64, "asymmetry": 0.65, "isotope": "67Zn", "quadrupole_coupling_size_MHz": 10.7, "highest_NQR_line_MHz": 3.01}, "Zn2": {"Vzz_1e21_V_per_m2": -4.71, "asymmetry": 0.57, "isotope": "67Zn", "quadrupole_coupling_size_MHz": 13.9, "highest_NQR_line_MHz": 3.94}, "Zn3": {"Vzz_1e21_V_per_m2": -2.85, "asymmetry": 0.36, "isotope": "67Zn", "quadrupole_coupling_size_MHz": 8.42, "highest_NQR_line_MHz": 2.46}}}, "ground_state": {"method": "r²SCAN", "program": "dft", "energy_above_hull_meV_per_atom": 28, "magnetic_order": "none"}, "notes_on_the_results": {"notes": ["At Cu1, a coarser mesh of k-points changes the gradient by 5%.", "By Löwdin's projections, Cu1's d orbitals hold 9.82 electrons, and dxy + dx²−y² − (dxz + dyz)/2 − dz² is −0.02, with z along the axis of Vzz; Cu2's d orbitals hold 9.81 electrons, and dxy + dx²−y² − (dxz + dyz)/2 − dz² is +0.01, with z along the axis of Vzz. These counts move charge from anions to cations, so they compare only between sites with like neighbours, and to about 0.03 electron. A positive imbalance makes Vzz more positive, but uneven p orbitals, which aren't counted, often outweigh it.", "At Mg, Zn1, Zn2 and Zn3, a coarser mesh of k-points may change the gradient by up to a quarter, or by 0.04 × 10²¹ V/m² where it is small."]}, "run_times": {"this_property": ["r²SCAN single point with electric field gradients, 2 runs (13 atoms): 18 s (480 k-points) and 35 s (1,120 k-points) on 16 vCPUs (AMD EPYC).", "r²SCAN single point (13 atoms, 480 k-points): 27 s on 16 vCPUs (Intel Xeon).", "Together these used 21 vCPU-minutes."]}}